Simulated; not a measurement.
{"formula": "CaEuPb2", "space_group": "P4/mmm", "property": "magnetic ground state among collinear orders", "method": {"name": "r²SCAN", "program": "dft", "known_error": "On compounds whose moments are Eu's in our tests, it told rightly whether a magnet has a net moment or is an antiferromagnet in 40 of 65, gave a net moment to 25 of the 51 antiferromagnets, and gave moments to all 6 that have no magnetic order. Its competing phases and elements may have used any of our builds. Put on one zero, their energies agreed within 0.13 meV per atom in nine of ten, but about one magnetic run in fifty ended in another state."}, "notes": ["The moments are spins alone, and a site's is that within a sphere whose radius is about 0.4 of its atom's shortest bond.", "The values with spin–orbit coupling rest on a further run, with no atom moved and the spins started along c. All the others leave it out.", "r²SCAN puts Eu's filled 4f levels too high, which narrows the gap of a compound of divalent Eu or closes it, and its volume can be 5% too small.", "r²SCAN can choose the wrong magnetic order in a metal."], "caution": "Some of these results are doubtful; see the notes after them.", "structure": {"cell": {"a": 5.128, "c": 4.619}, "sites": [["Ca", "1a", 0, 0, 0], ["Eu", "1c", 0.5, 0.5, 0], ["Pb", "2e", 0, 0.5, 0.5]], "relaxed_in": "r²SCAN", "starting_structure": "a calculated one from the Alexandria database"}, "values": {"magnetic_order": "antiferromagnetic", "kind_of_order_is_decided_in_this_method": true, "net_moment_μB_per_formula_unit": 0.0, "site_moments_μB": {"Ca": [0.04, -0.04], "Eu": [6.93, -6.93]}, "with_spin_orbit": {"sizes_of_spin_moments_μB": {"Eu": 6.9}}, "without_it_on_the_same_k_points": {"sizes_of_spin_moments_μB": {"Eu": 6.93}}, "list_of_orders": [{"order": "the ground state's order (spins opposed in all of the Eu–Eu pairs at 4.59 Å and none at 5.15 Å)", "energy_meV_per_magnetic_atom": -32}, {"order": "spins opposed in none of the Eu–Eu pairs at 4.59 Å and all at 5.15 Å", "energy_meV_per_magnetic_atom": -27}, {"order": "spins opposed in none of the Eu–Eu pairs at 4.59 Å and half at 5.15 Å", "energy_meV_per_magnetic_atom": -9.9}, {"order": "spins opposed in all of the Eu–Eu pairs at 4.59 Å and half at 5.15 Å", "energy_meV_per_magnetic_atom": -8.8}, {"order": "parallel spins", "energy_meV_per_magnetic_atom": 0}]}, "ground_state": {"method": "r²SCAN", "program": "dft", "energy_above_hull_meV_per_atom": 2}, "notes_on_the_results": {"notes": ["By their coarse meshes of k-points, the list's energies can be several meV off.", "Spins are opposed in all of the Eu–Eu pairs at 4.62 Å and in none at 5.13 Å. The spins form alternating (001) layers, 4.6 Å apart.", "This is the lowest state found from six collinear starts. The list's distances and energies, per Eu, are from rougher runs with fewer k-points, on the structure relaxed from parallel spins. With the two compared states relaxed and with the full k-points, this state lies 25 meV per Eu below parallel spins. The list leaves out further states, from −2.7 up."]}}